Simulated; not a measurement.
{"formula": "BaSr3Mg4", "space_group": "P4/mmm", "property": "Bader charges", "method": {"name": "r²SCAN, with Bader's analysis of the density", "program": "our DFT code", "known_error": "In our tests on over 100 crystals, our DFT code's and VASP's mean charges of an element differed by 0.01 e in the median, and by about 0.3 e at most, in perchlorates, where our DFT code's match a calculation with all the electrons."}, "notes": ["Sites are numbered by element in the order of the structure's list, and are given only where an element's atoms differ by 0.05 e or more.", "A Bader charge is not an oxidation state: in a salt it's usually smaller, and in an alloy it also counts how the atoms share the space.", "Our own script averages the atoms' charges, and gives any maximum of the density on a bond between two like atoms of a non-metal or metalloid to those atoms.", "Electrons between the atoms, as in an electride, count as an atom's unless the density has a maximum there."], "values": {"mean_charges_e": {"Ba": 0.89, "Sr": 1.13, "Mg": -1.07}, "charges_of_unlike_sites_e": {"Mg1": -1.01, "Mg2": -1.14}, "mean_basin_volumes_Å3": {"Ba": 36.1, "Sr": 25.9, "Mg": 47.8}}, "structure": {"cell": {"a": 4.234, "c": 17.018}, "sites": [["Ba", "1a", 0, 0, 0], ["Sr", "1b", 0, 0, 0.5], ["Sr", "2g", 0, 0, 0.2563], ["Mg", "2h", 0.5, 0.5, 0.1364], ["Mg", "2h", 0.5, 0.5, 0.3784]], "relaxed_in": "r²SCAN", "starting_structure": "a calculated one from the Alexandria database"}, "ground_state": {"method": "r²SCAN", "program": "our DFT code", "energy_above_hull_meV_per_atom": 41, "magnetic_order": "none"}, "run_times": {"this_property": ["Our DFT code, r²SCAN single point with Bader charges (8 atoms, 288 k-points): 12 s on 4 vCPUs (AMD EPYC)."]}}